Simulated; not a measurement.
{"formula": "La2Pd4Ga3Bi", "space_group": "P-4m2", "property": "orbital make-up of the electronic states", "method": {"name": "r²SCAN, with Löwdin's projections of the states", "program": "our DFT code", "known_error": "In our tests on 61 crystals, our DFT code and VASP agreed within 0.05 eV on a centre and 1 point on a share nine times in ten, but another choice of orbitals often changes a share by 10 to 60% of itself, and typically moves a centre by 0.1 eV, or by 0.3 for an early metal's d and 0.7 for a metal's p."}, "notes": ["Our DFT code projects the states on free atoms' orbitals, made orthogonal by Löwdin's method, and our own script averages over energy, so counts and shares are approximate.", "A shell's centre is the mean energy of the middle 80% of its filled states, over all its element's atoms, and its marks are the means around their 10% and 90% points. Its count includes its share of the bonds, so a formally empty shell has one too.", "Energies are from the Fermi level, and states are counted down to −12 eV, or −17 for La 5d, Ga 4s, Ga 4p, Bi 6s and Bi 6p. A shell may have gaps between its marks, so its centre is a mean and needn't be a level. Weight in a distant band can pull a mark far out, and the centre too.", "Densities of states are of both spins, and are converged to about 5%, except beside narrow peaks and in dips. Those at the Fermi level are averaged over about 0.1 eV, so beside a steep edge they take in its tail.", "The rest of the states lies in shells that aren't named, such as most elements' outer s, or in no orbital, as between the atoms. Most metals' empty p shells aren't projected on, so their neighbours' counts and shares take in part of that weight.", "The d shell of La is wide enough to take in part of the neighbours' states, so its weight in the filled states and at the Fermi level can be too high.", "The f shell of La is empty in the free atom, so its count is mixed in from other states, and its weight in the filled states and at the Fermi level depends much on the projection.", "These states are calculated without spin–orbit coupling, which would split Bi 6p."], "structure": {"cell": {"a": 4.484, "c": 10.409}, "sites": [["La", "2g", 0, 0.5, 0.2387], ["Pd", "1a", 0, 0, 0], ["Pd", "1b", 0.5, 0.5, 0], ["Pd", "2g", 0, 0.5, 0.6507], ["Ga", "1c", 0.5, 0.5, 0.5], ["Ga", "2g", 0, 0.5, 0.8877], ["Bi", "1d", 0, 0, 0.5]], "relaxed_in": "r²SCAN", "starting_structure": "a calculated one from the Alexandria database"}, "values": {"filled_shells": {"La 5d": {"electrons_per_atom": 1.9, "centre_eV": -2.49, "lower_mark_eV": -6.5, "upper_mark_eV": -0.3}, "La 4f": {"electrons_per_atom": 0.2, "centre_eV": -1.85, "lower_mark_eV": -4.5, "upper_mark_eV": -0.2}, "Pd 4d": {"electrons_per_atom": 9.3, "centre_eV": -3.39, "lower_mark_eV": -4.7, "upper_mark_eV": -2.1}, "Ga 4s": {"electrons_per_atom": 1.2, "centre_eV": -6.49, "lower_mark_eV": -7.9, "upper_mark_eV": -1.6}, "Ga 4p": {"electrons_per_atom": 2.1, "centre_eV": -2.7, "lower_mark_eV": -5.3, "upper_mark_eV": -0.4}, "Bi 6s": {"electrons_per_atom": 1.6, "centre_eV": -11.45, "lower_mark_eV": -12.3, "upper_mark_eV": -4.6}, "Bi 6p": {"electrons_per_atom": 3.2, "centre_eV": -3.48, "lower_mark_eV": -6.5, "upper_mark_eV": -0.7}}, "states_at_the_fermi_level_per_eV_per_atom": 0.56, "mean_states_per_eV_per_atom_in_ranges_from_the_fermi_level": {"−1.5 to 0 eV": 0.51, "−0.3 to 0 eV": 0.53, "0 to 0.3 eV": 0.57, "0 to 1.5 eV": 0.52}, "shares_at_the_fermi_level_percent": {"Ga 4p": 34, "La 5d": 29, "Pd 4d": 17, "Bi 6p": 6, "Ga 4s": 4, "La 4f": 3, "Bi 6s": 1, "the rest": 6}, "states_at_the_fermi_level_per_eV_per_atom_of_its_element": {"La 5d": 0.82, "La 4f": 0.08, "Pd 4d": 0.24, "Ga 4s": 0.07, "Ga 4p": 0.63, "Bi 6s": 0.038, "Bi 6p": 0.33}}, "ground_state": {"method": "r²SCAN", "program": "our DFT code", "energy_above_hull_meV_per_atom": 111, "magnetic_order": "none"}, "notes_on_the_results": {"notes": ["Within 1.5 eV of the Fermi level the density of states, per eV and atom and averaged over about 0.1 eV, is highest (0.67) at +0.50 eV. Within 1.5 eV of the Fermi level it is lowest (0.34) at the lower end of that range."]}, "run_times": {"this_property": ["Our DFT code, r²SCAN single point with density of states (10 atoms, 256 k-points, 1,575-point k-mesh for the density of states): 40 s on 16 vCPUs (AMD EPYC)."]}}